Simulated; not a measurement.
{"formula": "Pt5SnP", "space_group": "P4/mmm", "property": "surface energy and work function", "of": {"face": "(1 0 0)", "termination": "half a plane of Pt2Sn, with Pt3P at 1.98 Å beneath it as cut"}, "method": {"name": "r²SCAN on a slab", "program": "dft", "known_error": "In our r²SCAN tests, work functions were 0.2 eV too low on average and up to 0.7 (37 faces of 16 crystals), and five elements' mean surface energies within 21% of measurement; compounds' are untested."}, "notes": ["The surface stress is rough: in our test on one face of a metal, it went from 0.8 to 1.9 N/m with the mesh and the thickness.", "The cut leaves half of one plane on each side, and a face that ends in a whole plane can have very different values.", "The cut breaks 21.3 Pt–Pt (2.80 to 2.91 Å), 21.3 Pt–Sn (2.80 to 2.91 Å) and 7.1 Pt–P (2.44 Å) bonds per nm², for the two new faces together.", "The slab is bare and stoichiometric. A learned potential (PET-OMat) chose its cut and starting positions, from which r²SCAN relaxed it. A reconstruction may have been missed, and no other thickness was tried.", "The values leave out spin–orbit coupling."], "structure": {"cell": {"a": 3.956, "c": 7.11}, "sites": [["Pt", "1a", 0, 0, 0], ["Pt", "4i", 0, 0.5, 0.2997], ["Sn", "1c", 0.5, 0.5, 0], ["P", "1b", 0, 0, 0.5]], "relaxed_in": "r²SCAN", "starting_structure": "a calculated one from the Materials Project", "slab": {"atoms": 56, "thickness_A": 15.8, "surface_cell": {"a": 7.11, "b": 7.91, "gamma": 90.0}}}, "values": {"surface_energy_J_per_m2": 1.38, "work_function_eV": 4.68, "tensile_surface_stress_averaged_over_directions_N_per_m": 1.7, "outer_atoms_move_out_from_slab_middle_A": {"Pt": -0.26, "Sn": -0.2}}, "ground_state": {"method": "r²SCAN", "program": "dft", "energy_above_hull_meV_per_atom": 19, "magnetic_order": "none"}, "notes_on_the_results": {"notes": ["Another cut of this face gives 1.38 J/m², as the mean of its two sides."]}, "run_times": {"this_property": ["The learned potential PET-OMat, first guess at the structure, which DFT may not use (7 atoms): 10 s on 4 vCPUs (AMD EPYC).", "The learned potential PET-OMat, screening and relaxations of candidate slabs, 3 runs (at most 112 atoms): from 40 s (1 face) to 3.6 min (13 faces) on 16 vCPUs, summing to 5.1 min.", "r²SCAN relaxation in a fixed cell, 5 runs (cell with vacuum): from 30 s (28 atoms, 49 k-points, 5 steps) to 3.6 min (56 atoms, 30 k-points, 7 steps) on 16 vCPUs (AMD EPYC), summing to 9.0 min.", "r²SCAN single point, 8 runs: from 17 s (14 atoms, 10×10×10 k-mesh) to 2.8 min (56 atoms, 56 k-points, cell with vacuum) on 16 vCPUs (AMD EPYC), summing to 7.9 min.", "r²SCAN single point, 2 runs (7 atoms): 36 s (1,904 k-points) and 42 s (1,862 k-points) on 4 vCPUs (AMD EPYC).", "Together these used 6.0 vCPU-hours.", "These runs were for 5 cuts of its faces together."]}}